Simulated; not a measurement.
{"material": "amorphous SiO₂/largely crystalline HfO₂ with an oxide layer of 75% Po and 25% Dy", "family": "dipole layers between amorphous silica and largely crystalline hafnia", "design": {"dopant": "Dy", "codopant": "Po", "share": 75}, "added_cations_1e14_per_cm2": {"Dy": 1.81, "Po": 5.44}, "method": "Learned potentials made this structure. NEP89 quenched the two films, and PET-MAD relaxed them, and then, with every mass set to 25 u, melted the middle of the stack at 5000 K, held it at 3200 K for 4.5 ps, cooled it to 1400 K in 9 ps and then to 100 K, and relaxed it. r²SCAN in our DFT code at 500 eV (PAW, Γ point, dipole correction) then relaxed it for up to 12 steps, towards 0.12 eV/Å. Atoms tagged 0 stayed where the potentials put them, and those tagged 2 moved as one body. The undoped stacks' and crystalline oxides' values were calculated beforehand in our DFT code, with the same PAW files. A threshold shift is the vacuum step of a blank, which is the same stack with a layer of HfO₂, less this stack's. The learned potential is poor for open 4f shells, so it melted Y in place of Dy, and only the DFT relaxation tells the two apart. There Dy is trivalent, with its 4f electrons held in the core, so their levels are left out of the gap.", "check_against_measurements": "This method missed its check: for six elements, differences between mean shifts were 0.32 V off, where 0.25 was allowed and predicting no change gives 0.44. That supports a large change's direction, and not its size. The other quantities are unchecked. Measured with Dy alone, in other stacks: about −0.25 V from a 1 nm cap, of which an unknown share reached the interface (Van Elshocht et al., Journal of Vacuum Science and Technology B 27, 209, 2009). No measured shift was compared for Po.", "limits": "There is no silicon channel, gate metal or fixed charge, and the layer was put at the interface by hand. The potentials have no explicit long-range electrostatics. PET-MAD's energies favour large dipoles more than r²SCAN's do, so it probably exaggerates differences between layers. The slab's free faces can set its gap. The melt's height is fixed by an assumed volume for each oxide, which the added thickness mostly repeats.", "note": "This is one small glass. Its step scatters from glass to glass by 0.6 to 1.2 V, depending on the layer, so only the mean of many is a prediction. A state's shares are as our DFT code divides it among the atoms, and another division would give other shares.", "caution": "Some of these results are doubtful; see the notes after them.", "zero_of_the_shifts": "The blank only adds HfO₂ to HfO₂, which should shift nothing, yet its vacuum step lies 0.26 ± 0.05 V from that of the stack with no layer, for an unknown cause. So the zero of these shifts is unsure by about that much, and those from the blank were mostly more negative than the measured ones.", "threshold_shift_of_all_cells_V": {"mean": -0.756, "standard_error": 0.068, "cells": 127, "mean_from_the_stack_with_no_layer": -0.495}, "r2SCAN": {"vacuum_step_hafnia_less_silica_eV": -0.892, "slab_gap_eV": 2.459, "highest_filled_state_shares": {"O": 0.95, "Si": 0.0, "Hf": 0.05, "Po": 0.01, "Dy": 0.0}, "lowest_empty_state_shares": {"O": 0.45, "Si": 0.01, "Hf": 0.02, "Po": 0.51, "Dy": 0.02}, "threshold_shift_V": 0.158, "largest_force_left_eV_per_angstrom": 0.346, "dopants": {"Dy": {"effective_coordination_number": 5.32, "oxygen_bond_angstrom": 2.266, "share_of_its_oxygens_on_Si": 0.2, "share_of_its_oxygens_on_Hf": 0.5}, "Po": {"effective_coordination_number": 3.78, "oxygen_bond_angstrom": 2.089, "share_of_its_oxygens_on_Si": 0.45, "share_of_its_oxygens_on_Hf": 0.32}}, "Si_O_Si_bridges": 41, "oxygens_on_one_Si": 14, "O_O_bonds": 0}, "structure_from_the_learned_potentials": {"cell_angstrom": [10.5, 10.5, 29.0], "elements": "O O Si O O O O O O O Si O O O Si Si O O Si Si O O Si Si O O Si O Si Si O Si Si Si Si Si O Si Si O Si O Si O O O O O Si O O O O O O Si O O O O O O O Si O O Si O O O O O O Hf Hf Hf O O O Hf O O O O O Hf O O O Hf Hf Hf O O O Hf O O O O O Hf O O O O O O O Hf O O O O Hf O Hf O O Hf Hf O O O Hf O O O O O Hf O Hf Hf Hf Hf O Hf O O O Hf O Hf O O O O O O O Po O O Dy Po Po O O O Po O Dy O O Po Po", "tags": "10100010110100101111011010000011100011111111101011110000100000100001011122112221211122111112122221211212212122121111121221112222222111121112222111111111111111111111111", "positions_angstrom": [[8.604, 9.101, 9.899], [10.096, 2.97, 5.986], [1.079, 9.757, 11.202], [10.276, 7.886, 8.109], [8.275, 9.634, 7.466], [0.673, 5.413, 7.228], [7.95, 5.707, 10.348], [6.567, 9.819, 5.321], [1.109, 6.27, 9.655], [2.286, 0.138, 11.796], [7.968, 6.648, 6.335], [2.505, 9.136, 17.281], [10.433, 0.871, 7.531], [6.603, 4.826, 8.327], [2.309, 1.809, 15.081], [10.237, 1.318, 5.976], [3.155, 0.613, 15.942], [6.672, 2.022, 13.686], [6.509, 0.592, 12.905], [2.164, 5.407, 10.507], [8.426, 7.992, 5.479], [3.594, 2.277, 11.11], [3.091, 9.417, 15.788], [3.906, 7.888, 7.885], [3.421, 6.298, 10.985], [9.047, 0.356, 5.352], [1.273, 0.52, 8.362], [5.052, 3.951, 6.506], [8.095, 9.594, 5.853], [8.754, 8.41, 8.418], [7.578, 3.161, 10.001], [4.366, 7.655, 10.882], [3.145, 2.674, 9.606], [2.573, 0.771, 5.822], [4.541, 2.48, 6.956], [5.128, 10.182, 5.986], [3.912, 8.342, 12.3], [3.473, 1.116, 12.238], [8.819, 0.039, 10.73], [7.511, 0.391, 11.61], [6.811, 4.596, 9.911], [5.944, 7.462, 10.829], [10.373, 4.539, 12.22], [2.683, 4.207, 9.588], [6.94, 5.93, 13.181], [2.347, 10.496, 7.257], [8.193, 0.958, 16.409], [4.578, 6.407, 7.736], [9.139, 2.916, 9.769], [9.977, 3.506, 11.034], [5.598, 4.489, 10.921], [6.927, 9.828, 13.859], [7.896, 7.128, 7.904], [5.435, 1.147, 6.668], [3.135, 2.264, 6.16], [9.962, 4.317, 6.948], [9.239, 1.286, 9.787], [4.354, 2.448, 8.563], [2.32, 7.533, 7.646], [6.473, 6.124, 5.978], [8.878, 5.3, 6.225], [1.109, 0.936, 5.141], [3.999, 8.381, 9.449], [0.96, 6.769, 8.122], [9.624, 3.639, 8.395], [4.681, 8.892, 6.871], [5.628, 5.337, 7.129], [1.849, 1.833, 9.111], [3.78, 10.468, 5.062], [7.682, 7.786, 15.931], [4.955, 0.488, 12.4], [1.083, 9.915, 9.563], [5.778, 5.747, 21.927], [7.033, 2.245, 23.509], [9.217, 4.133, 18.319], [5.945, 2.166, 19.751], [8.501, 5.749, 22.114], [5.779, 2.246, 21.926], [5.741, 0.496, 23.883], [3.546, 7.473, 18.333], [5.739, 7.502, 23.883], [1.898, 0.295, 19.651], [4.12, 5.43, 14.01], [9.93, 4.002, 20.229], [0.486, 3.998, 23.875], [9.617, 7.497, 22.402], [2.563, 2.406, 18.372], [9.841, 7.469, 20.156], [4.755, 4.183, 16.918], [3.458, 0.52, 18.362], [8.724, 0.586, 18.532], [7.035, 9.244, 23.509], [7.521, 2.771, 18.481], [3.253, 2.248, 22.123], [5.782, 9.242, 21.925], [9.616, 3.997, 22.401], [0.487, 0.497, 23.876], [0.807, 4.707, 18.166], [8.503, 9.246, 22.115], [5.23, 3.999, 20.167], [0.513, 6.65, 14.904], [4.365, 7.5, 22.413], [9.854, 9.304, 18.269], [8.183, 7.496, 23.932], [2.928, 3.998, 23.935], [4.612, 7.54, 20.301], [5.74, 4.0, 23.884], [5.451, 6.701, 18.011], [8.18, 3.997, 23.927], [1.778, 9.246, 23.508], [7.798, 5.452, 19.042], [0.486, 7.497, 23.876], [7.392, 9.293, 18.174], [10.088, 2.148, 18.305], [5.944, 5.892, 19.768], [2.017, 3.812, 20.567], [0.978, 2.256, 19.815], [0.529, 5.741, 21.919], [0.757, 1.264, 15.056], [1.779, 5.745, 23.507], [7.035, 5.747, 23.508], [3.168, 5.535, 19.049], [4.574, 0.6, 20.239], [7.221, 0.545, 19.95], [9.616, 0.498, 22.403], [3.251, 9.25, 22.123], [2.927, 0.498, 23.938], [3.252, 5.749, 22.121], [0.526, 2.245, 21.921], [8.182, 0.496, 23.93], [4.367, 0.498, 22.414], [9.912, 0.496, 20.288], [8.533, 7.533, 18.56], [0.62, 9.182, 19.812], [6.029, 9.286, 19.82], [4.368, 4.0, 22.411], [10.188, 3.807, 13.682], [2.745, 4.281, 17.416], [9.282, 6.071, 17.215], [0.528, 9.243, 21.921], [8.499, 2.246, 22.114], [1.78, 2.247, 23.507], [2.925, 7.498, 23.936], [1.337, 5.513, 19.969], [5.17, 1.602, 17.927], [1.454, 4.914, 11.899], [10.107, 10.289, 11.7], [3.051, 1.838, 13.632], [9.61, 5.934, 12.437], [2.172, 9.032, 14.51], [4.66, 9.319, 18.378], [5.135, 5.898, 15.753], [9.082, 3.604, 16.107], [6.537, 4.362, 15.122], [5.647, 4.156, 13.024], [9.224, 5.909, 15.113], [6.626, 9.48, 15.921], [1.897, 7.647, 19.587], [4.566, 8.749, 15.56], [1.179, 8.244, 11.788], [9.396, 2.082, 14.761], [3.146, 6.283, 16.611], [6.465, 2.706, 16.481], [7.166, 7.63, 20.068], [2.358, 3.242, 15.735], [7.772, 7.073, 11.818], [2.326, 7.359, 13.296]]}, "structure_after_r2SCAN": {"cell_angstrom": [10.5, 10.5, 29.0], "elements": "O O Si O O O O O O O Si O O O Si Si O O Si Si O O Si Si O O Si O Si Si O Si Si Si Si Si O Si Si O Si O Si O O O O O Si O O O O O O Si O O O O O O O Si O O Si O O O O O O Hf Hf Hf O O O Hf O O O O O Hf O O O Hf Hf Hf O O O Hf O O O O O Hf O O O O O O O Hf O O O O Hf O Hf O O Hf Hf O O O Hf O O O O O Hf O Hf Hf Hf Hf O Hf O O O Hf O Hf O O O O O O O Po O O Dy Po Po O O O Po O Dy O O Po Po", "tags": "10100010110100101111011010000011100011111111101011110000100000100001011122112221211122111112122221211212212122121111121221112222222111121112222111111111111111111111111", "positions_angstrom": [[8.626, 9.098, 9.904], [10.096, 2.97, 5.986], [1.096, 9.766, 11.184], [10.276, 7.886, 8.109], [8.275, 9.634, 7.466], [0.673, 5.413, 7.228], [7.968, 5.791, 10.298], [6.567, 9.819, 5.321], [1.121, 6.28, 9.651], [2.326, 0.126, 11.754], [7.968, 6.648, 6.335], [2.86, 9.061, 17.202], [10.433, 0.871, 7.531], [6.603, 4.826, 8.327], [2.525, 1.714, 15.025], [10.237, 1.318, 5.976], [3.436, 0.558, 15.847], [6.726, 1.865, 13.759], [6.563, 0.495, 12.875], [2.217, 5.444, 10.482], [8.426, 7.992, 5.479], [3.65, 2.249, 11.069], [3.359, 9.367, 15.674], [3.906, 7.888, 7.885], [3.491, 6.327, 10.88], [9.047, 0.356, 5.352], [1.273, 0.52, 8.362], [5.052, 3.951, 6.506], [8.095, 9.594, 5.853], [8.754, 8.41, 8.418], [7.648, 3.227, 10.096], [4.39, 7.707, 10.852], [3.145, 2.67, 9.597], [2.573, 0.771, 5.822], [4.541, 2.48, 6.956], [5.128, 10.182, 5.986], [3.895, 8.383, 12.236], [3.561, 1.062, 12.165], [8.851, 0.051, 10.696], [7.561, 0.432, 11.573], [6.854, 4.642, 9.9], [5.994, 7.618, 10.804], [10.486, 4.432, 12.198], [2.676, 4.197, 9.597], [6.794, 6.041, 13.102], [2.347, 10.496, 7.257], [8.404, 0.571, 16.171], [4.578, 6.407, 7.736], [9.182, 2.911, 9.763], [10.126, 3.442, 10.968], [5.625, 4.556, 10.881], [7.018, 9.706, 13.743], [7.896, 7.128, 7.904], [5.435, 1.147, 6.668], [3.135, 2.264, 6.16], [9.962, 4.317, 6.948], [9.233, 1.285, 9.734], [4.354, 2.448, 8.563], [2.32, 7.533, 7.646], [6.473, 6.124, 5.978], [8.878, 5.3, 6.225], [1.109, 0.936, 5.141], [4.02, 8.432, 9.419], [0.96, 6.769, 8.122], [9.624, 3.639, 8.395], [4.681, 8.892, 6.871], [5.628, 5.337, 7.129], [1.846, 1.828, 9.119], [3.78, 10.468, 5.062], [8.082, 7.683, 15.37], [5.044, 0.429, 12.285], [1.073, 9.904, 9.548], [6.257, 5.545, 21.684], [7.512, 2.043, 23.265], [9.656, 3.912, 18.081], [6.439, 1.958, 19.516], [8.98, 5.547, 21.87], [6.258, 2.043, 21.683], [6.22, 0.294, 23.64], [3.991, 7.332, 18.09], [6.218, 7.3, 23.64], [2.374, 0.156, 19.497], [4.338, 4.998, 13.952], [10.348, 3.745, 19.984], [0.965, 3.796, 23.632], [10.096, 7.295, 22.158], [3.022, 2.249, 18.183], [10.383, 7.237, 19.943], [5.132, 4.002, 16.629], [3.92, 0.38, 18.198], [9.185, 0.38, 18.303], [7.514, 9.042, 23.265], [7.996, 2.522, 18.269], [3.732, 2.046, 21.879], [6.26, 9.04, 21.682], [10.094, 3.795, 22.157], [0.966, 0.295, 23.632], [1.227, 4.571, 17.978], [8.982, 9.044, 21.871], [5.704, 3.786, 19.899], [0.482, 7.025, 14.516], [4.844, 7.298, 22.17], [10.307, 9.098, 18.072], [8.661, 7.293, 23.688], [3.406, 3.795, 23.692], [5.091, 7.366, 20.033], [6.218, 3.798, 23.64], [5.904, 6.516, 17.724], [8.659, 3.795, 23.684], [2.257, 9.044, 23.265], [8.225, 5.219, 18.803], [0.964, 7.295, 23.632], [7.852, 8.961, 17.907], [10.545, 1.924, 18.034], [6.368, 5.682, 19.508], [2.455, 3.655, 20.328], [1.417, 2.105, 19.597], [1.008, 5.539, 21.676], [1.0, 1.096, 15.004], [2.258, 5.543, 23.264], [7.513, 5.545, 23.265], [3.663, 5.383, 18.847], [5.064, 0.388, 20.0], [7.683, 0.285, 19.673], [10.095, 0.296, 22.159], [3.73, 9.048, 21.879], [3.405, 0.296, 23.694], [3.73, 5.547, 21.878], [1.004, 2.043, 21.677], [8.661, 0.294, 23.687], [4.846, 0.296, 22.171], [10.367, 0.302, 20.038], [9.044, 7.295, 18.45], [1.132, 9.037, 19.575], [6.487, 9.046, 19.583], [4.846, 3.798, 22.168], [10.549, 3.544, 13.573], [3.172, 4.112, 17.252], [9.701, 5.952, 16.982], [1.007, 9.04, 21.677], [8.978, 2.044, 21.871], [2.259, 2.045, 23.264], [3.404, 7.295, 23.693], [1.816, 5.384, 19.757], [5.626, 1.444, 17.694], [1.498, 5.02, 11.888], [10.138, 10.345, 11.684], [3.214, 1.772, 13.566], [9.484, 5.654, 12.502], [2.324, 9.069, 14.469], [5.15, 9.158, 18.095], [5.437, 5.754, 15.479], [9.295, 3.251, 15.967], [7.012, 4.343, 14.935], [5.877, 3.992, 12.928], [9.341, 6.003, 14.935], [6.979, 9.321, 15.82], [2.396, 7.487, 19.394], [4.792, 8.689, 15.382], [1.147, 8.262, 11.804], [9.723, 1.914, 14.566], [3.48, 6.169, 16.425], [6.888, 2.594, 16.227], [7.636, 7.391, 19.892], [2.494, 3.163, 15.633], [7.733, 7.104, 11.788], [2.3, 7.427, 13.285]]}, "notes_on_the_results": {"known_limit": "Where our DFT code holds a lanthanide's 4f shell in the core, it uses pslibrary's PAW files with an added f projector. That projector was set by agreement with VASP, so a repeat in VASP isn't wholly independent. "}, "run_times": ["melt and quench of 2 cells with the learned potential PET-MAD, 64 runs (167 atoms): 2,096 to 4,806 s each on 4 vCPUs (AMD EPYC, Intel Xeon).", "r²SCAN relaxation in our DFT code, 128 runs (167 atoms): 538 to 2,374 s each on 16 vCPUs (AMD EPYC, Intel Xeon).", "HSE06 single point in our DFT code, 4 runs (167 atoms): 766 to 1,958 s each on 16 vCPUs (AMD EPYC, Intel Xeon)."]}